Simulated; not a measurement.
{"formula": "Ba2B10O17", "space_group": "P-1", "property": "vacancy", "of": {"defect": "Ba vacancy", "site": ["Ba", "2i", 0.2279, 0.4775, 0.2097], "charge": 0}, "method": {"name": "r²SCAN supercell, relaxed in a fixed cell", "program": "dft", "known_error": "In 25 pure metals the vacancy's energy was 0.3 eV from the measured one on average and up to 1.1 eV off, and five vacancies other than O's in compounds with a gap were 0.2 to 1.1 eV too low; no alloy or metallic compound was checked, and of magnetic compounds only two oxides, whose O vacancies were 0.3 and 0.9 eV too high."}, "notes": ["It is in a supercell of 116 atoms that repeats every 10.2 Å.", "In the compound the chemical potential of Ba is at most its element's, and wherever it is lower, the vacancy costs less by as much.", "Only the neutral defect was calculated, though in a crystal with a gap a charged one may cost less.", "An element's sites are numbered in the order in which the structure lists them.", "The remaining notes are on the crystal's structure and ground state.", "The gap in r²SCAN is typically 20 to 30% too narrow, by our tests."], "caution": "Some of these results are doubtful; see the notes after them.", "values": {"formation_energy_with_its_atom_put_in_its_element_eV": 11.65, "the_same_with_no_atom_moved_eV": 12.21, "element_as": "bcc Ba (space group Im-3m)", "change_of_net_moment_muB": 2.0}, "structure": {"cell": {"a": 6.732, "b": 9.926, "c": 10.116, "alpha": 76.09, "beta": 82.74, "gamma": 72.88}, "sites": [["Ba", "2i", 0.2279, 0.4775, 0.2097], ["Ba", "2i", 0.2477, 0.0219, 0.278], ["B", "2i", 0.0142, 0.7686, 0.4742], ["B", "2i", 0.1356, 0.2497, 0.9798], ["B", "2i", 0.2164, 0.7069, 0.8839], ["B", "2i", 0.2365, 0.5045, 0.5308], ["B", "2i", 0.247, 0.1071, 0.6979], ["B", "2i", 0.2698, 0.9905, 0.9532], ["B", "2i", 0.2727, 0.7991, 0.6299], ["B", "2i", 0.3008, 0.3894, 0.7828], ["B", "2i", 0.3577, 0.2436, 0.4765], ["B", "2i", 0.5038, 0.729, 0.0108], ["O", "2i", 0.0509, 0.1337, 0.6602], ["O", "2i", 0.0706, 0.6654, 0.9774], ["O", "2i", 0.1343, 0.0976, 0.0087], ["O", "2i", 0.121, 0.6242, 0.4482], ["O", "2i", 0.1603, 0.3117, 0.8327], ["O", "2i", 0.1564, 0.7767, 0.7538], ["O", "2i", 0.1668, 0.2311, 0.4301], ["O", "2i", 0.1674, 0.8293, 0.5153], ["O", "2i", 0.2491, 0.498, 0.6675], ["O", "2i", 0.2949, 0.2629, 0.0552], ["O", "2i", 0.3216, 0.0087, 0.8155], ["O", "2i", 0.3642, 0.8659, 0.0396], ["O", "2i", 0.3462, 0.3953, 0.4693], ["O", "2i", 0.3976, 0.1577, 0.6145], ["O", "2i", 0.4157, 0.6702, 0.9194], ["O", "2i", 0.4742, 0.8022, 0.6258], ["O", "2i", 0.469, 0.374, 0.8519]], "relaxed_in": "r²SCAN", "starting_structure": "a measured one from the Crystallography Open Database"}, "ground_state": {"method": "r²SCAN", "program": "dft", "energy_above_hull_meV_per_atom": 0, "magnetic_order": "none"}, "notes_on_the_results": {"notes": ["Of the sites that DFT relaxed, the cheapest is Ba1.", "Relaxing moves the nearest atoms: 9 O by between 0.04 Å inwards and 0.27 Å outwards; 1 B by 0.04 Å inwards. The only distance that shortens by 0.4 Å or more, to under 3.6 Å, is Ba–O, from 3.68 to 3.28 Å.", "The crystal's gap in r²SCAN is 6.47 eV, and the vacancy leaves 2.0 empty states about 0.2 eV above the valence band. Its filled levels lie up to about 0.1 eV above the valence band.", "Many real oxides, nitrides and halides trap a hole on one or two anions beside a cation's vacancy, and a functional without exact exchange tends to spread it. So such a vacancy's empty levels may lie much deeper in the gap, and nothing here shows that it is a shallow acceptor.", "A learned potential (PET-OMat) gave DFT its first guesses, and found no other low minimum by pushing the atoms around this vacancy. From the undistorted crystal, DFT reached the same energy. Eight further starting structures for DFT had a new bond between two of the vacancy's anions. Those gave no clearly lower form. Also relaxed: Ba2, 0.24 eV higher (its largest move is O's 0.20 Å); Ba1 from a starting structure with bonded anions, 0.93 eV higher (its largest move is O's 0.93 Å, its shortest new contact is O–O at 1.51 Å and its highest filled level lies about 0.4 eV above the valence band)."]}, "run_times": {"this_property": ["The learned potential PET-OMat, relaxations of a supercell with a vacancy (115 atoms, 2 defect positions): 3.5 min on 16 vCPUs (AMD EPYC).", "r²SCAN relaxation in a fixed cell, 22 runs (8 k-points): from 40 s (116 atoms, 6 steps) to 3.3 min (115 atoms, spin-polarised, 12 steps) on 16 vCPUs (AMD EPYC), summing to 35 min.", "r²SCAN single point, 48 runs: from 14 s (58 atoms, 16 k-points) to 91 s (115 atoms, 8 k-points, spin-polarised) on 16 vCPUs (AMD EPYC), summing to 50 min.", "Together these used 24 vCPU-hours.", "Its runs, timed or not, include those on the perfect crystal, but not any shared ones behind its element's energy."]}}